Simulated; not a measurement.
{"formula": "AgGa2Al", "space_group": "R3m", "property": "orbital make-up of the electronic states", "method": {"name": "r²SCAN, with Löwdin's projections of the states", "program": "our DFT code", "known_error": "In our tests on 61 crystals, our DFT code and VASP agreed within 0.05 eV on a centre and 1 point on a share nine times in ten, but another choice of orbitals often changes a share by 10 to 60% of itself, and typically moves a centre by 0.1 eV, or by 0.3 for an early metal's d and 0.7 for a metal's p."}, "notes": ["Our DFT code projects the states on free atoms' orbitals, made orthogonal by Löwdin's method, and our own script averages over energy, so counts and shares are approximate.", "A shell's centre is the mean energy of the middle 80% of its filled states, over all its element's atoms, and its marks are the means around their 10% and 90% points. Its count includes its share of the bonds, so a formally empty shell has one too.", "Energies are from the Fermi level, and states are counted down to −12 eV, or −17 for Ga 4s, Ga 4p and Al 3p. A shell may have gaps between its marks, so its centre is a mean and needn't be a level. Weight in a distant band can pull a mark far out, and the centre too.", "Densities of states are of both spins, and are converged to about 5%, except beside narrow peaks and in dips. Those at the Fermi level are averaged over about 0.1 eV, so beside a steep edge they take in its tail.", "The rest of the states lies in shells that aren't named, such as most elements' outer s, or in no orbital, as between the atoms. Most metals' empty p shells aren't projected on, so their neighbours' counts and shares take in part of that weight."], "structure": {"cell": {"a": 3.009, "c": 25.9}, "sites": [["Ag", "3a", 0, 0, 0], ["Ga", "3a", 0, 0, 0.2481], ["Ga", "3a", 0, 0, 0.4177], ["Al", "3a", 0, 0, 0.8331]], "relaxed_in": "r²SCAN", "starting_structure": "a calculated one from the Alexandria database"}, "values": {"filled_shells": {"Ag 4d": {"electrons_per_atom": 9.8, "centre_eV": -5.53, "lower_mark_eV": -6.7, "upper_mark_eV": -4.2}, "Ga 4s": {"electrons_per_atom": 1.2, "centre_eV": -5.89, "lower_mark_eV": -10.2, "upper_mark_eV": -1.1}, "Ga 4p": {"electrons_per_atom": 2.1, "centre_eV": -4.21, "lower_mark_eV": -8.8, "upper_mark_eV": -0.8}, "Al 3p": {"electrons_per_atom": 1.9, "centre_eV": -5.06, "lower_mark_eV": -9.8, "upper_mark_eV": -1.0}}, "states_at_the_fermi_level_per_eV_per_atom": 0.35, "mean_states_per_eV_per_atom_in_ranges_from_the_fermi_level": {"−1.5 to 0 eV": 0.3, "−0.3 to 0 eV": 0.34, "0 to 0.3 eV": 0.36, "0 to 1.5 eV": 0.35}, "shares_at_the_fermi_level_percent": {"Ga 4p": 40, "Ga 4s": 20, "Al 3p": 15, "Ag 4d": 5, "the rest": 21}, "states_at_the_fermi_level_per_eV_per_atom_of_its_element": {"Ag 4d": 0.074, "Ga 4s": 0.14, "Ga 4p": 0.28, "Al 3p": 0.21}}, "ground_state": {"method": "r²SCAN", "program": "our DFT code", "energy_above_hull_meV_per_atom": 92, "magnetic_order": "none"}, "notes_on_the_results": {"notes": ["Within 1.5 eV of the Fermi level the density of states, per eV and atom and averaged over about 0.1 eV, is highest (0.38) at +0.95 eV. Within 1.5 eV of the Fermi level it is lowest (0.24) at −0.75 eV."]}, "run_times": {"this_property": ["Our DFT code, r²SCAN single point with density of states (4 atoms, 14×14×14 k-mesh, 25×25×25 k-mesh for the density of states): 21 s on 16 vCPUs (AMD EPYC)."]}}